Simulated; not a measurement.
{"formula": "Ca2InAlS5", "space_group": "Cmc2_1", "property": "electronic permittivity and Born charges", "method": {"name": "HSE06 perturbation theory, with the ions held, on the structure from r²SCAN", "program": "dft", "known_error": "In our tests of HSE06 on 19 crystals without moments, the electronic permittivity was typically 2% from the measured one, and at worst 35% too low."}, "notes": ["The indices and the reflectance, at normal incidence, hold well below the gap and above the vibrations, and the polarisability is by Clausius and Mossotti's relation. A single permittivity is a mean over directions, and the single index and the reflectance follow from the mean electronic permittivity. The principal indices are listed lowest first, and the birefringence is their spread.", "Tensors have x along a and y in the plane of a and b, and a Born tensor is that of the atom at its site's listed position, with a row for each direction of the field. An element's sites are numbered in the structure's order.", "The structure's stability wasn't tested in HSE06.", "The remaining notes are on the crystal's structure and ground state.", "The gap in r²SCAN is typically 20 to 30% too narrow, by our tests."], "caution": "Some of these results are doubtful; see the notes after them.", "structure": {"cell": {"a": 3.785, "b": 17.015, "c": 12.076}, "sites": [["Ca", "4a", 0, 0.106, 0], ["Ca", "4a", 0, 0.1275, 0.3491], ["In", "4a", 0, 0.2147, 0.634], ["Al", "4a", 0, 0.4409, 0.2347], ["S", "4a", 0, 0.045, 0.6301], ["S", "4a", 0, 0.2824, 0.987], ["S", "4a", 0, 0.3127, 0.284], ["S", "4a", 0, 0.3609, 0.6675], ["S", "4a", 0, 0.4981, 0.8955]], "relaxed_in": "r²SCAN", "starting_structure": "a calculated one from the Alexandria database"}, "values": {"electronic_permittivity": 5.33, "refractive_index": 2.31, "principal_refractive_indices": [2.284, 2.307, 2.333], "birefringence": 0.049, "reflectance_below_the_gap": 0.156, "electronic_polarisability_Å3_per_formula_unit": 27.4, "electronic_permittivity_tensor": [[5.44, 0, 0], [0, 5.32, 0], [0, 0, 5.22]], "born_charges_e": [{"site": "Ca1", "mean": 2.59, "tensor": [[2.36, 0, 0], [0, 2.67, 0.15], [0, 0.2, 2.75]]}, {"site": "Ca2", "mean": 2.65, "tensor": [[2.6, 0, 0], [0, 2.64, -0.15], [0, 0.23, 2.72]]}, {"site": "In", "mean": 3.46, "tensor": [[4.05, 0, 0], [0, 3.42, -0.2], [0, -0.18, 2.91]]}, {"site": "Al", "mean": 2.53, "tensor": [[2.7, 0, 0], [0, 2.77, 0.13], [0, 0.31, 2.13]]}, {"site": "S1", "mean": -2.14, "tensor": [[-2.5, 0, 0], [0, -2.33, -0.14], [0, -0.08, -1.59]]}, {"site": "S2", "mean": -2.39, "tensor": [[-2.86, 0, 0], [0, -1.87, 0.27], [0, 0.33, -2.45]]}, {"site": "S3", "mean": -2.3, "tensor": [[-2.33, 0, 0], [0, -2.45, -0.19], [0, -0.21, -2.11]]}, {"site": "S4", "mean": -2.31, "tensor": [[-2.14, 0, 0], [0, -2.51, -0.05], [0, -0.08, -2.27]]}, {"site": "S5", "mean": -2.1, "tensor": [[-1.87, 0, 0], [0, -2.35, -0.01], [0, 0.12, -2.09]]}]}, "ground_state": {"method": "r²SCAN", "program": "dft", "energy_above_hull_meV_per_atom": 37, "magnetic_order": "none"}, "notes_on_the_results": {"notes": ["Those differ slightly, which adds to the error of any difference between the runs, and can by itself fail a check.", "The field's k-mesh was a little too coarse. So HSE06's response is corrected by two thirds of the change that r²SCAN shows from that mesh to a converged one, since HSE06's electronic permittivity changed by about that share in our tests. Uncorrected, the mean electronic permittivity is 5.20."]}, "run_times": {"this_property": ["HSE06 single point (18 atoms, 10 k-points): 13 s on 16 vCPUs (AMD EPYC).", "HSE06 DFPT permittivity and Born charges with their ground state (18 atoms, 10 k-points): 9.1 min on 16 vCPUs (AMD EPYC).", "r²SCAN DFPT permittivity and Born charges with their ground state (18 atoms, 10 k-points): 29 s on 16 vCPUs (AMD EPYC).", "r²SCAN DFPT permittivity and Born charges with their ground state (18 atoms, 81 k-points, further k-points of its own for the field's response): 21 s on 16 vCPUs (AMD EPYC).", "Together these used 2.7 vCPU-hours."]}}